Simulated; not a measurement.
{"material": "Ni₂Ga₃ on In₂AsP(001)", "family": "metallic compounds on III–V and II–VI semiconductors", "design": {"semiconductor": "In2AsP", "face": "(001)", "contact": "Ni2Ga3"}, "name": "Ni₂Ga₃ on In₂AsP(001)", "semiconductor": "In2AsP", "semiconductor_face": "(001)", "contact": "Ni2Ga3", "contact_structure": "relaxed from COD 7221118", "contact_space_group": "P-3m1", "spin": "none, so any magnetic order is left out", "terminating_element": null, "segregated_element": null, "method": "Periodic cells of alternating semiconductor and contact, each with two interfaces and its own orientation of the contact, which takes the strain. The learned potential PET-MAD chose each cell's endings and arrangement. Our DFT code then relaxed all but the semiconductor's middle in r²SCAN (PAW, 480 eV). A barrier joins r²SCAN's Fermi level to the bulk's HSE06 band edges through the electrostatic potential in that middle, with spin–orbit coupling in the valence edge. It and the interface energy are means of the cell's two interfaces. The interface energy is against the bulk semiconductor and the strained contact, whose strain energy is the learned potential's, at the chemical potentials given, which are in the middle of any range that is left free, and against the pure element for any added atoms. That with no reservoir has each cell at the potentials that favour it least, of those that the two crystals allow with the difference between the two mixed elements held as given. A relaxation has settled once its forces are under 0.12 eV/Å and the next step promises under 0.03 eV, or once they are under 0.35 eV/Å and two steps have gained under 0.03 eV.", "check_against_measurements": {"summary": "This method failed its comparison with measurements on such contacts. Against 47 published barriers of cleanly laid contacts on III–V crystals, nearly all pure metals and two on an antimony-covered face, it was 0.30 eV off (root mean square), and 0.19 eV too low on average. The difference between two contacts on one crystal was 0.22 eV off, which is worse than the 0.17 eV of predicting none, though the difference between two semiconductors under one metal did beat that. These compounds, the ordered alloys and interface energies are unchecked. So these values are this method's, and aren't known to be a real contact's.", "properties": {}}, "notes": ["arsenic's chemical potential is against its layers as r²SCAN relaxed them, which lie much further apart than in grey arsenic", "every interface is clean and at 0 K; the search lets the outer 3 to 4 Å of each crystal mix, which for a reactive metal can take up most or all of the contact, as that may be only 11 Å thick", "the search is short and can miss the lowest arrangement, and the barriers have no image lowering or band bending", "the k-mesh is shifted to leave out the zone's centre, so states at a band's very edge aren't sampled; a negative barrier means that the Fermi level lies in the band, and its size is rough", "VASP supplied the band edges' small steps from the k-mesh to the true extrema, and the spin–orbit shift", "the two mixed elements' chemical potentials differ as the energies of formation of InAs and InP do, or as nearly as the contact allows", "In₂AsP is an ordered crystal, which stands for the alloy with equal parts"], "caution": "Some of these results are doubtful; see the notes after them.", "electron_barrier_eV": 0.07, "hole_barrier_eV": 0.68, "hse06_band_gap_eV": 0.75, "interface_energy_J_per_m2": 1.09, "interface_energy_with_no_reservoir_J_per_m2": 1.33, "values_are": "means over the cells", "cells_without_a_result": 0, "barrier_standard_error_eV": 0.1, "barrier_standard_error_is": "from the 0.14 eV by which such a contact's cells usually scatter", "chemical_potentials_against_the_elements_eV": {"In": -0.37, "As": -0.39, "P": -0.37, "Ni": -0.53, "Ga": -0.35}, "cells": [{"contact_face": "(01-11)", "contact_strains_percent": [0.6, -0.4], "area_angstrom2": 72.2, "formula": "As18Ga44In36Ni30P20", "electron_barrier_eV": 0.08, "hole_barrier_eV": 0.67, "interface_energy_J_per_m2": 1.08, "k_mesh": [4, 4, 1], "largest_force_eV_per_angstrom": 0.045, "relaxation_settled": true, "thickest_mixed_layer_angstrom": 0.1, "contact_atoms": 74, "contact_atoms_over_3.6_angstrom_from_the_semiconductors": 49, "structure_from_the_learned_potential": {"lattice_angstrom": [[8.495, 0.0, 0.0], [0.0, 8.496, 0.0], [2.381, -1.67, 41.757]], "species": ["Ni", "Ni", "Ni", "Ga", "Ga", "Ga", "Ga", "Ga", "Ga", "Ni", "Ni", "Ni", "Ga", "Ga", "Ga", "Ni", "Ni", "Ga", "Ga", "P", "Ni", "P", "P", "In", "In", "In", "In", "As", "As", "As", "As", "In", "In", "In", "In", "P", "P", "P", "P", "In", "In", "In", "In", "As", "As", "As", "As", "In", "In", "In", "In", "P", "P", "P", "P", "In", "In", "In", "In", "As", "As", "As", "As", "In", "In", "In", "In", "P", "P", "P", "P", "In", "In", "In", "In", "As", "As", "As", "As", "In", "In", "In", "In", "P", "P", "P", "P", "In", "In", "In", "In", "P", "As", "As", "Ga", "Ga", "Ni", "Ga", "Ni", "Ni", "Ga", "Ga", "Ga", "Ni", "Ni", "Ni", "Ga", "Ga", "Ga", "Ga", "Ga", "Ga", "Ni", "Ni", "Ni", "Ga", "Ga", "Ga", "Ni", "Ni", "Ni", "Ga", "Ga", "Ga", "Ga", "Ga", "Ga", "Ni", "Ni", "Ni", "Ga", "Ga", "Ga", "Ni", "Ni", "Ni", "Ga", "Ga", "Ga", "Ga", "Ga", "Ga", "Ni", "Ni", "Ni", "Ga", "Ga", "Ga"], "cartesian_positions_angstrom": [[2.212, 0.319, -17.329], [7.875, 3.193, -17.314], [5.077, 5.997, -17.285], [1.855, 2.821, -17.063], [4.73, 8.477, -17.0], [7.532, 5.655, -16.941], [3.636, 4.552, -16.027], [6.45, 1.77, -16.006], [0.807, 7.433, -15.925], [0.463, 1.486, -15.587], [6.075, 4.159, -15.573], [3.396, 7.135, -15.52], [2.726, 0.88, -15.015], [8.375, 3.783, -14.942], [5.703, 6.443, -14.854], [2.358, 3.163, -14.586], [4.995, 0.592, -14.527], [7.368, 8.476, -14.418], [1.88, 5.588, -14.325], [4.642, 2.827, -14.312], [8.075, 6.128, -14.262], [0.75, 2.018, -13.394], [3.861, 6.614, -13.338], [8.333, 4.512, -12.141], [4.102, 4.244, -12.137], [0.198, 8.112, -12.069], [4.461, 0.211, -11.97], [6.248, 4.234, -10.553], [1.991, 4.259, -10.548], [2.264, 0.011, -10.488], [6.575, -0.003, -10.445], [6.355, 6.345, -8.945], [6.385, 2.142, -8.942], [2.144, 6.358, -8.952], [2.098, 2.148, -8.962], [8.495, 6.372, -7.501], [8.495, 2.124, -7.501], [4.247, 6.372, -7.501], [4.247, 2.124, -7.501], [0.0, 0.0, -6.048], [8.495, 4.248, -6.048], [4.247, 0.0, -6.048], [4.247, 4.248, -6.048], [6.371, 8.496, -4.501], [6.371, 4.248, -4.501], [2.124, 8.496, -4.501], [2.124, 4.248, -4.501], [6.371, 6.372, -2.952], [6.371, 2.124, -2.952], [2.124, 6.372, -2.952], [2.124, 2.124, -2.952], [8.495, 6.372, -1.5], [8.495, 2.124, -1.5], [4.247, 6.372, -1.5], [4.247, 2.124, -1.5], [0.0, 0.0, -0.047], [8.495, 4.248, -0.047], [4.247, 0.0, -0.047], [4.247, 4.248, -0.047], [6.371, 8.496, 1.5], [6.371, 4.248, 1.5], [2.124, 8.496, 1.5], [2.124, 4.248, 1.5], [6.371, 6.372, 3.048], [6.371, 2.124, 3.048], [2.124, 6.372, 3.048], [2.124, 2.124, 3.048], [8.495, 6.372, 4.501], [8.495, 2.124, 4.501], [4.247, 6.372, 4.501], [4.247, 2.124, 4.501], [0.0, 0.0, 5.954], [8.495, 4.248, 5.954], [4.247, 0.0, 5.954], [4.247, 4.248, 5.954], [6.371, 8.496, 7.501], [6.371, 4.248, 7.501], [2.124, 8.496, 7.501], [2.124, 4.248, 7.501], [6.388, 6.395, 9.023], [6.354, 2.111, 9.025], [2.129, 6.393, 9.068], [2.116, 2.095, 9.066], [4.292, 6.596, 10.488], [8.434, 1.891, 10.496], [4.267, 2.138, 10.51], [8.469, 6.318, 10.526], [4.437, 4.395, 11.731], [0.129, 4.063, 11.783], [8.097, 8.319, 12.153], [4.354, 0.137, 12.182], [2.299, 4.432, 13.079], [6.547, 3.958, 13.498], [1.844, 0.734, 13.535], [5.917, 8.46, 14.391], [3.103, 2.787, 14.607], [8.393, 8.097, 14.74], [0.307, 5.734, 14.772], [5.503, 2.428, 14.935], [2.64, 5.264, 15.046], [2.291, 7.559, 15.288], [4.954, 4.799, 15.36], [7.728, 1.806, 15.426], [7.284, 4.206, 15.863], [1.58, 1.353, 15.886], [4.485, 7.021, 15.984], [6.899, 6.793, 16.24], [4.217, 0.987, 16.293], [1.289, 3.816, 16.338], [0.269, 8.425, 17.332], [5.896, 2.829, 17.383], [3.068, 5.643, 17.413], [2.743, 8.149, 17.682], [5.601, 5.3, 17.698], [8.388, 2.451, 17.69], [2.212, 1.937, 18.199], [5.033, 7.593, 18.259], [7.886, 4.771, 18.191], [1.674, 4.228, 18.808], [4.504, 1.41, 18.777], [7.35, 7.07, 18.75], [1.356, 6.747, 19.109], [4.184, 3.918, 19.114], [7.006, 1.067, 19.086], [3.102, 0.005, 20.186], [5.947, 5.666, 20.182], [0.263, 2.826, 20.176], [2.778, 2.507, 20.514], [5.616, 8.172, 20.522], [8.446, 5.341, 20.513], [2.246, 4.804, 21.081], [5.078, 1.98, 21.051], [7.917, 7.638, 21.042], [1.719, 7.106, 21.605], [4.555, 4.283, 21.61], [7.375, 1.437, 21.58], [1.394, 1.125, 21.929], [4.222, 6.778, 21.931], [7.062, 3.964, 21.933], [3.14, 2.889, 23.009], [5.989, 0.033, 23.01], [0.321, 5.707, 23.024], [2.824, 5.37, 23.368], [5.661, 2.552, 23.321], [8.481, 8.219, 23.323], [2.298, 7.692, 23.877], [5.145, 4.861, 23.908], [7.973, 2.047, 23.836]]}, "structure_relaxed_in_r2scan": {"lattice_angstrom": [[8.495, 0.0, 0.0], [0.0, 8.496, 0.0], [2.387, -1.678, 41.773]], "species": ["Ni", "Ni", "Ni", "Ga", "Ga", "Ga", "Ga", "Ga", "Ga", "Ni", "Ni", "Ni", "Ga", "Ga", "Ga", "Ni", "Ni", "Ga", "Ga", "P", "Ni", "P", "P", "In", "In", "In", "In", "As", "As", "As", "As", "In", "In", "In", "In", "P", "P", "P", "P", "In", "In", "In", "In", "As", "As", "As", "As", "In", "In", "In", "In", "P", "P", "P", "P", "In", "In", "In", "In", "As", "As", "As", "As", "In", "In", "In", "In", "P", "P", "P", "P", "In", "In", "In", "In", "As", "As", "As", "As", "In", "In", "In", "In", "P", "P", "P", "P", "In", "In", "In", "In", "P", "As", "As", "Ga", "Ga", "Ni", "Ga", "Ni", "Ni", "Ga", "Ga", "Ga", "Ni", "Ni", "Ni", "Ga", "Ga", "Ga", "Ga", "Ga", "Ga", "Ni", "Ni", "Ni", "Ga", "Ga", "Ga", "Ni", "Ni", "Ni", "Ga", "Ga", "Ga", "Ga", "Ga", "Ga", "Ni", "Ni", "Ni", "Ga", "Ga", "Ga", "Ni", "Ni", "Ni", "Ga", "Ga", "Ga", "Ga", "Ga", "Ga", "Ni", "Ni", "Ni", "Ga", "Ga", "Ga"], "cartesian_positions_angstrom": [[2.199, 0.314, -17.346], [7.851, 3.211, -17.345], [5.062, 5.993, -17.297], [1.852, 2.826, -17.078], [4.739, 8.467, -17.011], [7.514, 5.669, -16.939], [3.62, 4.559, -16.038], [6.441, 1.776, -16.036], [0.797, 7.434, -15.932], [0.446, 1.516, -15.596], [6.058, 4.153, -15.582], [3.385, 7.162, -15.523], [2.712, 0.898, -15.041], [8.369, 3.81, -14.961], [5.678, 6.444, -14.838], [2.328, 3.168, -14.619], [4.994, 0.594, -14.536], [7.373, 8.497, -14.445], [1.864, 5.6, -14.32], [4.629, 2.819, -14.3], [8.056, 6.157, -14.234], [0.713, 2.01, -13.371], [3.83, 6.594, -13.325], [8.345, 4.459, -12.17], [4.132, 4.226, -12.148], [0.201, 8.064, -12.102], [4.467, 0.201, -11.995], [6.269, 4.244, -10.547], [2.012, 4.25, -10.554], [2.255, 0.006, -10.498], [6.58, -0.004, -10.463], [6.355, 6.361, -8.953], [6.386, 2.133, -8.953], [2.15, 6.352, -8.963], [2.094, 2.143, -8.969], [8.495, 6.372, -7.501], [8.495, 2.124, -7.501], [4.247, 6.372, -7.501], [4.247, 2.124, -7.501], [0.0, 0.0, -6.048], [8.495, 4.248, -6.048], [4.247, 0.0, -6.048], [4.247, 4.248, -6.048], [6.371, 8.496, -4.501], [6.371, 4.248, -4.501], [2.124, 8.496, -4.501], [2.124, 4.248, -4.501], [6.371, 6.372, -2.952], [6.371, 2.124, -2.952], [2.124, 6.372, -2.952], [2.124, 2.124, -2.952], [8.495, 6.372, -1.5], [8.495, 2.124, -1.5], [4.247, 6.372, -1.5], [4.247, 2.124, -1.5], [0.0, 0.0, -0.047], [8.495, 4.248, -0.047], [4.247, 0.0, -0.047], [4.247, 4.248, -0.047], [6.371, 8.496, 1.5], [6.371, 4.248, 1.5], [2.124, 8.496, 1.5], [2.124, 4.248, 1.5], [6.371, 6.372, 3.048], [6.371, 2.124, 3.048], [2.124, 6.372, 3.048], [2.124, 2.124, 3.048], [8.495, 6.372, 4.501], [8.495, 2.124, 4.501], [4.247, 6.372, 4.501], [4.247, 2.124, 4.501], [0.0, 0.0, 5.954], [8.495, 4.248, 5.954], [4.247, 0.0, 5.954], [4.247, 4.248, 5.954], [6.371, 8.496, 7.501], [6.371, 4.248, 7.501], [2.124, 8.496, 7.501], [2.124, 4.248, 7.501], [6.385, 6.391, 9.034], [6.351, 2.11, 9.036], [2.124, 6.393, 9.078], [2.111, 2.091, 9.085], [4.28, 6.604, 10.498], [8.428, 1.87, 10.508], [4.264, 2.136, 10.524], [8.469, 6.309, 10.528], [4.44, 4.403, 11.739], [0.105, 4.052, 11.781], [8.05, 8.291, 12.19], [4.368, 0.134, 12.232], [2.281, 4.408, 13.052], [6.53, 3.961, 13.469], [1.817, 0.786, 13.53], [5.941, 8.48, 14.422], [3.141, 2.817, 14.612], [8.411, 8.1, 14.759], [0.322, 5.754, 14.782], [5.518, 2.438, 14.957], [2.644, 5.274, 15.017], [2.308, 7.58, 15.283], [4.963, 4.804, 15.363], [7.735, 1.818, 15.411], [7.296, 4.211, 15.87], [1.575, 1.37, 15.878], [4.504, 7.04, 15.993], [6.917, 6.777, 16.235], [4.218, 1.006, 16.297], [1.294, 3.824, 16.34], [0.285, 8.42, 17.318], [5.903, 2.827, 17.378], [3.071, 5.649, 17.393], [2.77, 8.165, 17.69], [5.603, 5.314, 17.712], [8.398, 2.455, 17.694], [2.217, 1.94, 18.191], [5.044, 7.594, 18.26], [7.887, 4.776, 18.186], [1.685, 4.243, 18.808], [4.512, 1.421, 18.794], [7.37, 7.077, 18.751], [1.369, 6.753, 19.111], [4.19, 3.928, 19.112], [7.021, 1.07, 19.076], [3.108, 0.009, 20.188], [5.952, 5.674, 20.186], [0.26, 2.828, 20.166], [2.775, 2.507, 20.502], [5.618, 8.179, 20.51], [8.442, 5.336, 20.512], [2.249, 4.804, 21.08], [5.077, 1.984, 21.056], [7.918, 7.636, 21.036], [1.728, 7.117, 21.608], [4.559, 4.291, 21.623], [7.379, 1.434, 21.587], [1.392, 1.134, 21.934], [4.228, 6.779, 21.938], [7.067, 3.957, 21.941], [3.141, 2.895, 23.02], [5.991, 0.019, 23.015], [0.327, 5.704, 23.027], [2.81, 5.365, 23.371], [5.651, 2.544, 23.312], [8.473, 8.209, 23.317], [2.3, 7.7, 23.883], [5.138, 4.855, 23.925], [7.965, 2.046, 23.845]]}}, {"contact_face": "(10-11)", "contact_strains_percent": [0.6, -0.4], "area_angstrom2": 72.2, "formula": "As20Ga45In36Ni26P19", "electron_barrier_eV": 0.06, "hole_barrier_eV": 0.69, "interface_energy_J_per_m2": 1.09, "rough_electron_barriers_at_the_semiconductors_upper_and_lower_faces_from_the_field_in_its_middle_eV": [-0.02, 0.14], "k_mesh": [4, 4, 1], "largest_force_eV_per_angstrom": 0.018, "relaxation_settled": true, "thickest_mixed_layer_angstrom": 0.0, "contact_atoms": 71, "contact_atoms_over_3.6_angstrom_from_the_semiconductors": 51, "structure_from_the_learned_potential": {"lattice_angstrom": [[8.495, 0.0, 0.0], [0.0, 8.496, 0.0], [-1.152, -0.915, 41.987]], "species": ["Ga", "Ga", "Ga", "Ga", "Ga", "Ga", "Ga", "Ga", "Ga", "Ni", "Ni", "Ni", "Ni", "Ni", "Ni", "Ga", "Ga", "Ga", "Ga", "Ga", "Ga", "Ga", "Ga", "Ga", "Ni", "P", "P", "P", "In", "In", "In", "In", "As", "As", "As", "As", "In", "In", "In", "In", "P", "P", "P", "P", "In", "In", "In", "In", "As", "As", "As", "As", "In", "In", "In", "In", "P", "P", "P", "P", "In", "In", "In", "In", "As", "As", "As", "As", "In", "In", "In", "In", "P", "P", "P", "P", "In", "In", "In", "In", "As", "As", "As", "As", "In", "In", "In", "In", "P", "P", "P", "P", "In", "In", "In", "In", "As", "As", "As", "As", "Ni", "Ga", "Ga", "Ga", "Ga", "Ga", "Ga", "Ga", "Ga", "Ga", "Ni", "Ni", "Ni", "Ni", "Ni", "Ni", "Ga", "Ga", "Ga", "Ga", "Ga", "Ga", "Ga", "Ga", "Ga", "Ni", "Ni", "Ni", "Ni", "Ni", "Ni", "Ga", "Ga", "Ga", "Ga", "Ga", "Ga", "Ga", "Ga", "Ga", "Ni", "Ni", "Ni", "Ni", "Ni", "Ni"], "cartesian_positions_angstrom": [[1.993, 4.961, -18.127], [7.671, 7.791, -18.087], [4.839, 2.123, -18.063], [4.775, 7.767, -18.023], [7.593, 4.916, -18.02], [1.868, 7.629, -18.015], [1.928, 2.057, -17.979], [4.662, 4.84, -17.99], [7.551, 1.967, -17.94], [0.575, 3.571, -16.718], [6.251, 6.425, -16.646], [0.484, 6.289, -16.571], [3.435, 0.783, -16.558], [3.313, 3.427, -16.495], [6.19, 0.575, -16.39], [1.88, 7.942, -15.399], [4.882, 4.903, -15.348], [7.616, 2.203, -15.312], [1.98, 4.866, -15.25], [4.649, 7.615, -15.242], [5.033, 2.239, -15.168], [7.563, 4.885, -15.11], [7.616, 7.706, -15.042], [2.195, 2.063, -14.728], [0.84, 6.417, -13.937], [3.373, 6.398, -13.526], [0.282, 2.083, -13.309], [3.991, 2.136, -13.128], [0.121, 4.518, -12.269], [0.078, 8.212, -12.206], [4.208, 4.349, -11.88], [4.179, 8.435, -11.862], [6.493, 4.303, -10.612], [6.455, 8.441, -10.581], [2.043, 4.294, -10.433], [2.026, 8.467, -10.407], [6.382, 6.364, -8.967], [6.386, 2.134, -9.028], [2.115, 6.373, -8.887], [2.11, 2.138, -8.938], [8.495, 6.372, -7.501], [8.495, 2.124, -7.501], [4.247, 6.372, -7.501], [4.247, 2.124, -7.501], [0.0, 0.0, -6.048], [8.495, 4.248, -6.048], [4.247, 0.0, -6.048], [4.247, 4.248, -6.048], [6.371, 8.496, -4.501], [6.371, 4.248, -4.501], [2.124, 8.496, -4.501], [2.124, 4.248, -4.501], [6.371, 6.372, -2.952], [6.371, 2.124, -2.952], [2.124, 6.372, -2.952], [2.124, 2.124, -2.952], [8.495, 6.372, -1.5], [8.495, 2.124, -1.5], [4.247, 6.372, -1.5], [4.247, 2.124, -1.5], [0.0, 0.0, -0.047], [8.495, 4.248, -0.047], [4.247, 0.0, -0.047], [4.247, 4.248, -0.047], [6.371, 8.496, 1.5], [6.371, 4.248, 1.5], [2.124, 8.496, 1.5], [2.124, 4.248, 1.5], [6.371, 6.372, 3.048], [6.371, 2.124, 3.048], [2.124, 6.372, 3.048], [2.124, 2.124, 3.048], [8.495, 6.372, 4.501], [8.495, 2.124, 4.501], [4.247, 6.372, 4.501], [4.247, 2.124, 4.501], [0.0, 0.0, 5.954], [8.495, 4.248, 5.954], [4.247, 0.0, 5.954], [4.247, 4.248, 5.954], [6.371, 8.496, 7.501], [6.371, 4.248, 7.501], [2.124, 8.496, 7.501], [2.124, 4.248, 7.501], [6.347, 6.381, 9.037], [6.379, 2.124, 9.076], [2.106, 6.38, 8.992], [2.135, 2.114, 9.063], [0.012, 6.344, 10.437], [4.187, 6.365, 10.462], [4.251, 2.047, 10.547], [0.024, 2.018, 10.55], [0.053, 4.208, 11.877], [4.14, 4.234, 11.903], [0.166, 8.33, 12.054], [4.137, 8.357, 12.075], [6.352, 4.5, 13.267], [2.209, 1.368, 13.317], [6.409, 8.332, 13.484], [2.047, 5.171, 13.61], [1.987, 7.611, 14.022], [6.4, 6.364, 14.969], [0.721, 1.012, 15.399], [3.582, 6.711, 15.482], [6.155, 3.59, 15.473], [3.608, 1.197, 15.493], [0.81, 3.968, 15.529], [6.287, 1.022, 15.594], [0.504, 6.777, 15.656], [3.505, 3.835, 15.664], [7.859, 2.476, 16.711], [5.02, 5.373, 16.75], [7.658, 5.215, 16.822], [2.163, 8.17, 16.832], [4.854, 8.113, 16.968], [2.032, 2.419, 16.994], [6.465, 1.125, 18.242], [6.391, 6.758, 18.229], [0.809, 6.79, 18.278], [3.614, 4.016, 18.293], [0.666, 3.899, 18.322], [3.508, 1.055, 18.348], [6.316, 3.839, 18.356], [0.647, 0.998, 18.391], [3.492, 6.668, 18.392], [5.049, 8.234, 19.66], [7.854, 5.416, 19.621], [2.206, 2.587, 19.668], [2.077, 5.273, 19.806], [4.926, 2.438, 19.774], [7.738, 8.094, 19.784], [3.651, 6.857, 21.065], [6.472, 4.015, 21.057], [0.82, 1.184, 21.071], [0.744, 6.781, 21.134], [3.59, 3.932, 21.143], [6.414, 1.109, 21.135], [6.337, 6.704, 21.208], [0.664, 3.875, 21.2], [3.512, 1.051, 21.229], [7.914, 8.284, 22.483], [2.256, 5.451, 22.463], [5.089, 2.598, 22.51], [4.937, 5.319, 22.617], [7.775, 2.479, 22.603], [2.114, 8.156, 22.646]]}, "structure_relaxed_in_r2scan": {"lattice_angstrom": [[8.495, 0.0, 0.0], [0.0, 8.496, 0.0], [-1.179, -0.943, 42.053]], "species": ["Ga", "Ga", "Ga", "Ga", "Ga", "Ga", "Ga", "Ga", "Ga", "Ni", "Ni", "Ni", "Ni", "Ni", "Ni", "Ga", "Ga", "Ga", "Ga", "Ga", "Ga", "Ga", "Ga", "Ga", "Ni", "P", "P", "P", "In", "In", "In", "In", "As", "As", "As", "As", "In", "In", "In", "In", "P", "P", "P", "P", "In", "In", "In", "In", "As", "As", "As", "As", "In", "In", "In", "In", "P", "P", "P", "P", "In", "In", "In", "In", "As", "As", "As", "As", "In", "In", "In", "In", "P", "P", "P", "P", "In", "In", "In", "In", "As", "As", "As", "As", "In", "In", "In", "In", "P", "P", "P", "P", "In", "In", "In", "In", "As", "As", "As", "As", "Ni", "Ga", "Ga", "Ga", "Ga", "Ga", "Ga", "Ga", "Ga", "Ga", "Ni", "Ni", "Ni", "Ni", "Ni", "Ni", "Ga", "Ga", "Ga", "Ga", "Ga", "Ga", "Ga", "Ga", "Ga", "Ni", "Ni", "Ni", "Ni", "Ni", "Ni", "Ga", "Ga", "Ga", "Ga", "Ga", "Ga", "Ga", "Ga", "Ga", "Ni", "Ni", "Ni", "Ni", "Ni", "Ni"], "cartesian_positions_angstrom": [[2.047, 4.972, -18.129], [7.691, 7.827, -18.092], [4.869, 2.128, -18.064], [4.805, 7.777, -18.027], [7.622, 4.946, -18.057], [1.905, 7.655, -18.032], [1.955, 2.057, -17.973], [4.691, 4.845, -18.02], [7.573, 1.971, -17.976], [0.579, 3.597, -16.781], [6.281, 6.413, -16.668], [0.522, 6.309, -16.6], [3.474, 0.775, -16.538], [3.354, 3.408, -16.496], [6.221, 0.576, -16.397], [1.899, 7.948, -15.419], [5.006, 4.819, -15.395], [7.632, 2.253, -15.338], [1.998, 4.834, -15.263], [4.691, 7.588, -15.246], [5.059, 2.209, -15.125], [7.644, 4.887, -15.135], [7.626, 7.685, -15.028], [2.29, 2.069, -14.672], [0.89, 6.407, -13.955], [3.346, 6.432, -13.512], [0.322, 2.039, -13.357], [4.055, 2.116, -13.062], [0.121, 4.492, -12.326], [0.047, 8.188, -12.235], [4.189, 4.374, -11.884], [4.126, 8.401, -11.813], [6.492, 4.301, -10.626], [6.433, 8.431, -10.573], [2.018, 4.289, -10.444], [1.961, 8.47, -10.392], [6.386, 6.355, -8.965], [6.382, 2.13, -9.038], [2.116, 6.366, -8.893], [2.112, 2.143, -8.938], [8.495, 6.372, -7.501], [8.495, 2.124, -7.501], [4.247, 6.372, -7.501], [4.247, 2.124, -7.501], [0.0, 0.0, -6.048], [8.495, 4.248, -6.048], [4.247, 0.0, -6.048], [4.247, 4.248, -6.048], [6.371, 8.496, -4.501], [6.371, 4.248, -4.501], [2.124, 8.496, -4.501], [2.124, 4.248, -4.501], [6.371, 6.372, -2.952], [6.371, 2.124, -2.952], [2.124, 6.372, -2.952], [2.124, 2.124, -2.952], [8.495, 6.372, -1.5], [8.495, 2.124, -1.5], [4.247, 6.372, -1.5], [4.247, 2.124, -1.5], [0.0, 0.0, -0.047], [8.495, 4.248, -0.047], [4.247, 0.0, -0.047], [4.247, 4.248, -0.047], [6.371, 8.496, 1.5], [6.371, 4.248, 1.5], [2.124, 8.496, 1.5], [2.124, 4.248, 1.5], [6.371, 6.372, 3.048], [6.371, 2.124, 3.048], [2.124, 6.372, 3.048], [2.124, 2.124, 3.048], [8.495, 6.372, 4.501], [8.495, 2.124, 4.501], [4.247, 6.372, 4.501], [4.247, 2.124, 4.501], [0.0, 0.0, 5.954], [8.495, 4.248, 5.954], [4.247, 0.0, 5.954], [4.247, 4.248, 5.954], [6.371, 8.496, 7.501], [6.371, 4.248, 7.501], [2.124, 8.496, 7.501], [2.124, 4.248, 7.501], [6.347, 6.378, 9.046], [6.392, 2.12, 9.098], [2.115, 6.378, 9.001], [2.16, 2.109, 9.072], [0.014, 6.37, 10.439], [4.197, 6.35, 10.473], [4.259, 2.017, 10.572], [0.056, 2.029, 10.56], [0.078, 4.24, 11.869], [4.129, 4.216, 11.918], [0.205, 8.346, 12.081], [4.131, 8.32, 12.129], [6.363, 4.455, 13.243], [2.256, 1.422, 13.376], [6.439, 8.348, 13.501], [2.057, 5.177, 13.614], [2.033, 7.593, 13.989], [6.426, 6.327, 14.926], [0.774, 1.037, 15.42], [3.647, 6.767, 15.504], [6.191, 3.598, 15.483], [3.648, 1.257, 15.536], [0.837, 3.967, 15.55], [6.307, 1.018, 15.633], [0.512, 6.865, 15.674], [3.547, 3.86, 15.734], [7.878, 2.489, 16.749], [5.064, 5.386, 16.77], [7.703, 5.247, 16.814], [2.209, 8.206, 16.873], [4.876, 8.156, 17.033], [2.065, 2.452, 17.066], [6.503, 1.138, 18.289], [6.426, 6.778, 18.236], [0.826, 6.783, 18.282], [3.643, 4.034, 18.357], [0.693, 3.919, 18.347], [3.526, 1.076, 18.393], [6.345, 3.858, 18.37], [0.667, 1.003, 18.419], [3.512, 6.668, 18.409], [5.052, 8.234, 19.686], [7.868, 5.415, 19.651], [2.218, 2.581, 19.717], [2.09, 5.284, 19.845], [4.95, 2.441, 19.826], [7.762, 8.086, 19.818], [3.666, 6.848, 21.108], [6.493, 4.013, 21.09], [0.83, 1.189, 21.13], [0.763, 6.782, 21.167], [3.594, 3.924, 21.189], [6.433, 1.096, 21.172], [6.343, 6.706, 21.232], [0.69, 3.87, 21.245], [3.524, 1.041, 21.277], [7.927, 8.268, 22.517], [2.265, 5.445, 22.508], [5.098, 2.585, 22.542], [4.952, 5.315, 22.656], [7.78, 2.484, 22.651], [2.124, 8.15, 22.698]]}}], "notes_on_the_results": {"notes": ["in cell 2 the two interfaces together are rich in the semiconductor's anions, as the search could choose among a face's endings and add atoms; a real contact with fewer to draw on could have another barrier", "at electron barriers under 0.10 eV the Fermi level is inside r²SCAN's own conduction band, whose electrons may hold the barrier up", "the search could add or remove atoms at the chemical potentials given, as if from a reservoir, and the interface energy includes what that gained; had the two crystals been their only source, with pure elements left over or the alloy's proportions shifted, the same cells would give 1.33 J/m², or less if those elements reacted in turn", "along (001) this ordered alloy is a stack of pure planes, and the search tried only three of each face's four endings, so which parent compound's layer meets the contact, and a surplus of up to a plane, may come from that limit or from only a slight preference"]}, "run_times": ["structure search with the learned potential PET-MAD, 2 runs (146 to 148 atoms): 679 to 736 s each on 16 vCPUs (AMD EPYC, Intel Xeon).", "r²SCAN relaxation in our DFT code, 2 runs (146 to 148 atoms): 197 to 423 s each on 16 vCPUs (AMD EPYC, Intel Xeon).", "r²SCAN single point in our DFT code (148 atoms): 282 s on 60 vCPUs (AMD EPYC).", "r²SCAN single point in our DFT code (146 atoms): 193 s on 60 vCPUs (Intel Xeon)."]}